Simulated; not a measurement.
{"material": "amorphous In₅₉Zn₄₁ oxide", "family": "amorphous oxide semiconductors", "design": {"base": "In", "second": "Zn", "second_percent": 41, "third": null, "third_percent": 0, "fourth": null, "fourth_percent": 0}, "nominal_atomic_percent": {"In": 25.71, "O": 56.43, "Zn": 17.86}, "method": "One cell of this glass, which learned potentials quenched from the melt and DFT then relaxed. One cell's values scatter about the glass's. Springs kept the hot anions from pairing. So fast a quench leaves more disorder than a real glass has, and the composition may really crystallise or unmix. VASP then calculated the cells in r²SCAN+rVV10 at one k-point, without spin. A cell counts as relaxed if no force is over 0.15 eV/Å. A learned potential proposes how the ions follow a strain or a field, and directions in which it slides are pinned. That can leave one cell's modulus a fifth too high. The moduli are Voigt's averages, an upper bound. Neighbours are counted within 1.32 times the cation's usual distance to its three nearest anions, and their means are over the cations. The mean bond length averages each kind of bond's median. The formation energy is from the elements' crystals and molecules, whose runs had their own cutoff and k-meshes, with no correction. The electrons' responses are plain r²SCAN's. ε∞ is from our DFT code, by perturbation theory on a 3×3×3 mesh, with the cells as VASP had relaxed them. The ions' part of κ is VASP's, with Born charges from a finite field at one k-point. The spectrum is VASP's, of independent electrons on a 3×3×3 mesh, with the empty bands raised by HSE06's shift. Tauc's line is fitted where α is 30,000 to 200,000 per cm, and no gap is given where it ends well below the cells' lowest transitions. The index is at 633 nm, from our DFT code's ε∞, with that spectrum's dispersion.", "check_against_measurements": {"summary": "Against measurements on dense films and bulk glasses of oxides and oxynitrides, this method's mean error, and its root-mean-square error in a change, were: density 1% low and 5% (45 cases); Young's modulus 18% low and 21% (29 cases); index 1% high and 3% (34 cases); dielectric constant κ 3% low and 37% (76 cases); Tauc gap 13% low and 23% (31 cases, and 1 with no value). Over amorphous materials of all sorts, they were 1% high and 2% for 50 bond lengths, and 1% high and 13% for 53 coordination numbers. No formation energy or thermal conductivity was compared. Those cases had ε∞ from VASP's finite field at one k-point, so the index and κ with our DFT code's ε∞ haven't been compared with measurements.", "properties": {"density": {"bar": "met", "least_change_taken_as_resolved": "12%"}, "Young's modulus": {"bar": "missed, with an error in a change of 21% (23% among films), against a bar of 11% and 64% for predicting no change", "least_change_taken_as_resolved": "26%"}, "refractive index": {"bar": "missed, with an error in a change of 4.1% among films, against a bar of 3.5% and 19% for predicting no change", "least_change_taken_as_resolved": "7%"}, "dielectric constant κ": {"bar": "missed, with an error in a change of 37% (45% among films), against a bar of 15% and 90% for predicting no change", "least_change_taken_as_resolved": "57%"}, "mean bond length": {"bar": "missed, with an error in a change of 2.7% among films, against a bar of 2% and 22% for predicting no change", "least_change_taken_as_resolved": "4%"}, "mean coordination number": {"bar": "missed, with an error in a change of 13% (15% among films), against a bar of 10% and 69% for predicting no change", "least_change_taken_as_resolved": "17%"}}}, "atoms_in_the_cell": {"In": 26, "O": 57, "Zn": 18}, "density_g_per_cm3": 6.342, "youngs_modulus_gpa": 103.91, "mean_coordination": 4.932, "mean_bond_length_angstrom": 2.093, "formation_energy_ev_per_atom": -1.673, "static_dielectric_constant": 14.134, "refractive_index": 2.239, "bulk_modulus_gpa": 112.067, "shear_modulus_gpa": 38.615, "electronic_dielectric_constant": 4.542, "hse06_gap_between_levels_at_gamma_ev": 2.009, "failures": [], "structure_from_the_learned_potential": {"cubic_cell_side_angstrom": 11.011, "positions_angstrom": {"In": [[6.148, 9.193, 9.492], [5.846, 4.13, 5.792], [9.356, 7.97, 2.991], [10.511, 2.135, 6.174], [0.608, 8.691, 5.307], [7.399, 4.231, 8.863], [8.739, 10.145, 5.926], [3.574, 6.933, 5.776], [8.965, 7.862, 7.769], [0.415, 10.188, 8.621], [9.701, 5.781, 5.412], [0.322, 7.544, 10.728], [9.33, 1.648, 9.081], [6.656, 10.474, 3.02], [7.155, 1.947, 0.905], [2.156, 4.128, 5.462], [1.287, 9.553, 1.87], [1.86, 1.857, 9.1], [2.031, 1.043, 3.504], [5.982, 7.7, 1.606], [8.364, 6.698, 10.627], [3.402, 4.553, 8.882], [9.824, 4.338, 0.939], [10.826, 4.862, 8.345], [5.456, 1.592, 9.086], [3.458, 1.207, 6.48]], "O": [[10.472, 6.521, 7.22], [4.024, 3.14, 5.41], [4.976, 9.351, 2.404], [5.351, 5.155, 9.219], [2.957, 5.377, 7.035], [0.403, 0.527, 2.263], [8.022, 4.913, 4.52], [1.743, 7.448, 1.374], [10.312, 11.008, 10.231], [2.426, 10.957, 8.063], [0.149, 1.333, 8.035], [7.343, 8.534, 0.121], [9.241, 3.582, 8.067], [6.397, 3.048, 7.503], [1.44, 3.913, 8.983], [5.787, 5.681, 1.85], [8.914, 6.276, 1.727], [2.063, 2.031, 0.108], [2.59, 5.812, 4.271], [4.818, 8.364, 8.054], [2.853, 10.848, 1.491], [10.902, 7.012, 4.106], [8.262, 0.057, 1.689], [7.432, 1.74, 9.848], [7.672, 4.708, 10.844], [6.536, 2.515, 4.684], [0.628, 4.569, 1.963], [10.056, 2.621, 10.862], [10.379, 5.739, 10.307], [5.215, 2.686, 0.01], [4.612, 8.065, 10.978], [5.332, 0.461, 7.216], [3.848, 0.467, 4.526], [3.295, 4.985, 0.048], [5.684, 1.172, 2.227], [0.055, 4.18, 5.938], [7.631, 6.427, 8.58], [7.305, 8.269, 3.181], [10.405, 8.805, 1.323], [9.918, 9.707, 4.181], [8.478, 7.682, 5.659], [1.609, 8.745, 9.628], [7.406, 9.364, 7.745], [3.686, 2.477, 8.31], [10.446, 9.413, 6.962], [8.203, 3.346, 2.088], [9.605, 8.333, 9.743], [2.266, 8.384, 6.482], [5.19, 10.837, 10.244], [4.93, 8.481, 5.153], [6.925, 10.619, 5.069], [1.576, 1.91, 5.444], [8.737, 1.007, 6.96], [3.123, 2.625, 2.604], [9.635, 1.719, 4.364], [1.869, 9.609, 3.869], [5.662, 6.138, 6.076]], "Zn": [[5.705, 9.656, 6.56], [3.833, 9.594, 3.995], [8.292, 2.968, 4.003], [1.275, 6.115, 2.9], [0.243, 1.336, 0.539], [9.058, 9.82, 0.203], [2.986, 9.011, 8.2], [6.898, 1.389, 6.3], [6.686, 7.517, 4.977], [7.475, 5.156, 2.581], [4.206, 9.901, 0.618], [3.27, 6.829, 0.373], [9.675, 0.338, 3.057], [3.884, 1.593, 1.036], [5.395, 4.642, 0.226], [5.733, 6.637, 8.023], [2.176, 3.76, 1.165], [4.785, 2.131, 3.74]]}}, "structure_relaxed_by_dft": {"cubic_cell_side_angstrom": 10.993, "positions_angstrom": {"In": [[6.145, 9.176, 9.467], [5.846, 4.121, 5.773], [9.334, 7.956, 3.001], [10.49, 2.146, 6.182], [0.608, 8.666, 5.306], [7.39, 4.22, 8.847], [8.737, 10.151, 5.911], [3.583, 6.924, 5.766], [8.955, 7.858, 7.745], [0.417, 10.154, 8.621], [9.685, 5.767, 5.401], [0.328, 7.524, 10.729], [9.323, 1.641, 9.072], [6.618, 10.467, 3.018], [7.146, 1.948, 0.897], [2.156, 4.121, 5.44], [1.273, 9.539, 1.878], [1.866, 1.834, 9.095], [2.015, 1.043, 3.515], [5.966, 7.699, 1.595], [8.36, 6.689, 10.605], [3.395, 4.541, 8.859], [9.797, 4.331, 0.948], [10.821, 4.87, 8.334], [5.449, 1.589, 9.07], [3.451, 1.205, 6.472]], "O": [[10.462, 6.521, 7.202], [4.02, 3.136, 5.413], [4.952, 9.34, 2.383], [5.344, 5.146, 9.199], [2.949, 5.371, 7.019], [0.396, 0.532, 2.273], [8.001, 4.89, 4.527], [1.756, 7.445, 1.382], [10.307, 10.985, 10.229], [2.427, 10.926, 8.057], [0.152, 1.32, 8.027], [7.34, 8.519, 0.117], [9.237, 3.579, 8.045], [6.385, 3.044, 7.49], [1.438, 3.884, 8.945], [5.756, 5.681, 1.853], [8.89, 6.267, 1.731], [2.061, 2.036, 0.115], [2.607, 5.806, 4.254], [4.822, 8.351, 8.023], [2.829, 10.832, 1.476], [10.887, 6.993, 4.099], [8.229, 0.062, 1.688], [7.424, 1.726, 9.828], [7.656, 4.7, 10.829], [6.523, 2.496, 4.67], [0.616, 4.557, 1.969], [10.018, 2.613, 10.856], [10.37, 5.721, 10.301], [5.208, 2.689, 10.993], [4.621, 8.055, 10.929], [5.321, 0.457, 7.209], [3.839, 0.466, 4.519], [3.275, 4.977, 0.034], [5.668, 1.18, 2.213], [0.058, 4.179, 5.907], [7.628, 6.417, 8.561], [7.286, 8.267, 3.164], [10.384, 8.78, 1.327], [9.906, 9.692, 4.176], [8.473, 7.667, 5.628], [1.62, 8.706, 9.618], [7.407, 9.361, 7.737], [3.683, 2.469, 8.295], [10.434, 9.403, 6.952], [8.185, 3.338, 2.092], [9.61, 8.318, 9.717], [2.258, 8.353, 6.482], [5.197, 10.82, 10.231], [4.92, 8.471, 5.132], [6.914, 10.595, 5.06], [1.566, 1.9, 5.455], [8.722, 1.01, 6.959], [3.102, 2.63, 2.613], [9.623, 1.702, 4.374], [1.851, 9.608, 3.876], [5.661, 6.127, 6.048]], "Zn": [[5.695, 9.646, 6.539], [3.814, 9.575, 3.977], [8.282, 2.951, 4.001], [1.28, 6.111, 2.892], [0.245, 1.34, 0.552], [9.038, 9.807, 0.211], [2.993, 8.986, 8.196], [6.881, 1.382, 6.294], [6.673, 7.513, 4.955], [7.444, 5.147, 2.593], [4.176, 9.886, 0.595], [3.269, 6.822, 0.35], [9.645, 0.34, 3.044], [3.885, 1.596, 1.043], [5.38, 4.644, 0.223], [5.726, 6.62, 7.997], [2.174, 3.759, 1.167], [4.771, 2.139, 3.734]]}}, "run_times": ["melt and quench on the learned potential PET-MAD-S 1.6, 6 runs (101 atoms): 1,981 to 3,466 s each on 16 vCPUs (AMD EPYC, Intel Xeon).", "r²SCAN response to a field in our DFT code, 4 runs (101 atoms): 31 to 36 s each on one H100."]}